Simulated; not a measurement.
{"material": "amorphous SiO₂/largely crystalline HfO₂ with an oxide layer of 75% Y and 25% W", "family": "dipole layers between amorphous silica and largely crystalline hafnia", "design": {"dopant": "Y", "codopant": "W", "share": 25}, "added_cations_1e14_per_cm2": {"W": 1.81, "Y": 5.44}, "method": "Learned potentials made this structure. NEP89 quenched the two films, and PET-MAD relaxed them, and then, with every mass set to 25 u, melted the middle of the stack at 5000 K, held it at 3200 K for 4.5 ps, cooled it to 1400 K in 9 ps and then to 100 K, and relaxed it. r²SCAN at 500 eV (PAW, Γ point, dipole correction) then relaxed it for up to 12 steps, towards 0.12 eV/Å. Atoms tagged 0 stayed where the potentials put them, and those tagged 2 moved as one body. The undoped stacks' and crystalline oxides' values were calculated beforehand in the DFT code, with the same PAW files. A threshold shift is the vacuum step of a blank, which is the same stack with a layer of HfO₂, less this stack's.", "check_against_measurements": "This method missed its check: for six elements, differences between mean shifts were 0.32 V off, where 0.25 was allowed and predicting no change gives 0.44. That supports a large change's direction, and not its size. The other quantities are unchecked. No measured shift was compared for W. Measured with Y alone, in other stacks: −0.14 V for 0.1 nm of its oxide, and −0.22 V for 0.7 nm (Zheng et al., IEEE Transactions on Electron Devices, 2022).", "limits": "There is no silicon channel, gate metal or fixed charge, and the layer was put at the interface by hand. The potentials have no explicit long-range electrostatics. PET-MAD's energies favour large dipoles more than r²SCAN's do, so it probably exaggerates differences between layers. The slab's free faces can set its gap. The melt's height is fixed by an assumed volume for each oxide, which the added thickness mostly repeats.", "note": "This is one small glass. Its step scatters from glass to glass by 0.6 to 1.2 V, depending on the layer, so only the mean of many is a prediction. A state's shares are as the DFT code divides it among the atoms, and another division would give other shares.", "zero_of_the_shifts": "The blank only adds HfO₂ to HfO₂, which should shift nothing, yet its vacuum step lies 0.26 ± 0.05 V from that of the stack with no layer, for an unknown cause. So the zero of these shifts is unsure by about that much, and those from the blank were mostly more negative than the measured ones.", "threshold_shift_of_all_cells_V": {"mean": -0.401, "standard_error": 0.072, "cells": 128, "mean_from_the_stack_with_no_layer": -0.137}, "r2SCAN": {"vacuum_step_hafnia_less_silica_eV": -1.329, "slab_gap_eV": 3.202, "highest_filled_state_shares": {"O": 0.95, "Si": 0.0, "Hf": 0.05, "W": 0.0, "Y": 0.0}, "lowest_empty_state_shares": {"O": 0.41, "Si": 0.0, "Hf": 0.04, "W": 0.54, "Y": 0.01}, "threshold_shift_V": -0.361, "largest_force_left_eV_per_angstrom": 0.099, "dopants": {"W": {"effective_coordination_number": 4.75, "oxygen_bond_angstrom": 1.847, "share_of_its_oxygens_on_Si": 0.2, "share_of_its_oxygens_on_Hf": 0.6}, "Y": {"effective_coordination_number": 5.16, "oxygen_bond_angstrom": 2.269, "share_of_its_oxygens_on_Si": 0.38, "share_of_its_oxygens_on_Hf": 0.72}}, "Si_O_Si_bridges": 41, "oxygens_on_one_Si": 14, "O_O_bonds": 0}, "structure_from_the_learned_potentials": {"cell_angstrom": [10.5, 10.5, 30.0], "elements": "O O O O O O O O O Si O O Si Si O Si Si Si O O O O O O O Si O O O O O Si O O O O O O O O O O Si Si Si O Si O O O Si O O O Si Si O O Si Si Si O Si O Si Si O O Si O Si Si O Hf O O O O O O O Hf Hf O O O Hf Hf O Hf O O O Hf Hf O Hf O O O Hf O O O O O O Hf O O O O Hf O O Hf O Hf Hf O O O O Hf O Hf O O O O O Hf O Hf Hf O Hf Hf O Hf O Hf O O O W Y Y Y Y O O O O O O O O O Y O O O Y O O W", "tags": "10010001001010111010110111011000110111100011001000000010111011111011000022212112122111212112221111111212121121222111112212211211122222122122212211111111111111111111111", "positions_angstrom": [[0.147, 2.045, 10.009], [7.977, 2.748, 7.077], [0.426, 9.484, 7.66], [6.022, 6.755, 15.313], [2.584, 2.646, 5.95], [4.185, 0.449, 6.411], [9.515, 9.741, 5.473], [1.625, 5.499, 10.072], [2.039, 4.202, 7.976], [7.746, 1.691, 8.273], [0.219, 5.923, 12.121], [6.371, 1.012, 7.816], [1.642, 1.459, 9.612], [0.568, 9.525, 6.033], [4.974, 7.731, 13.154], [5.249, 4.899, 9.861], [1.492, 6.483, 11.324], [9.56, 9.828, 8.447], [6.702, 9.595, 10.594], [1.297, 8.131, 5.536], [8.583, 6.08, 10.39], [2.666, 2.365, 10.449], [8.597, 4.931, 5.836], [9.964, 9.941, 15.394], [7.874, 2.326, 9.764], [9.205, 2.349, 10.76], [0.085, 3.268, 6.448], [8.335, 5.748, 13.06], [6.815, 7.49, 18.638], [8.351, 9.051, 7.692], [9.152, 0.88, 8.277], [5.559, 10.349, 7.069], [2.872, 4.931, 14.927], [9.242, 3.813, 11.465], [2.138, 6.81, 7.712], [4.352, 8.438, 10.671], [9.751, 9.537, 10.083], [4.579, 1.884, 12.353], [4.604, 0.631, 10.062], [9.245, 4.48, 8.42], [2.243, 1.184, 8.102], [7.773, 6.522, 7.787], [9.216, 5.405, 11.758], [7.834, 7.851, 17.43], [9.147, 3.828, 6.911], [1.614, 5.299, 5.653], [4.21, 2.022, 10.816], [8.038, 7.598, 5.45], [1.598, 0.23, 5.7], [6.657, 4.666, 9.047], [1.607, 3.85, 6.458], [4.051, 5.562, 8.97], [10.165, 6.702, 6.816], [6.602, 9.758, 5.929], [4.879, 7.77, 14.781], [1.216, 6.734, 6.376], [3.43, 7.394, 15.441], [6.197, 4.304, 14.052], [5.246, 9.624, 9.928], [2.69, 1.112, 6.533], [2.189, 6.326, 15.299], [1.172, 7.936, 10.724], [0.718, 9.441, 10.896], [2.927, 6.606, 12.065], [4.426, 7.194, 11.712], [8.066, 5.465, 8.967], [4.985, 3.38, 10.327], [1.714, 10.447, 10.198], [8.619, 6.443, 6.414], [5.19, 9.317, 8.301], [2.451, 5.576, 8.724], [8.099, 9.102, 6.08], [5.575, 3.918, 22.732], [4.106, 7.419, 24.12], [2.81, 2.172, 24.495], [1.33, 4.338, 18.687], [5.252, 9.168, 24.545], [6.529, 5.382, 20.835], [3.432, 8.015, 18.383], [8.105, 3.92, 22.542], [0.878, 9.422, 17.546], [6.692, 5.668, 23.023], [1.441, 2.171, 23.02], [9.465, 9.081, 20.767], [6.61, 8.852, 20.96], [9.32, 4.075, 15.326], [1.442, 9.17, 23.018], [0.775, 2.454, 19.037], [0.003, 2.168, 24.546], [3.034, 0.843, 20.419], [1.577, 2.15, 20.901], [2.811, 9.173, 24.492], [2.809, 5.674, 24.494], [4.105, 0.418, 24.122], [6.274, 0.278, 15.692], [2.318, 1.127, 18.569], [2.724, 6.073, 18.491], [10.33, 0.382, 19.243], [9.204, 8.155, 18.408], [4.971, 9.252, 15.444], [5.916, 1.278, 19.182], [2.855, 7.42, 22.535], [2.102, 9.403, 20.717], [5.25, 5.668, 24.545], [7.672, 9.285, 16.675], [8.06, 5.671, 24.499], [7.103, 1.978, 20.94], [7.549, 5.514, 14.832], [0.325, 3.921, 22.733], [4.712, 10.328, 19.95], [0.326, 7.421, 22.732], [0.004, 9.17, 24.545], [9.356, 7.42, 24.125], [5.189, 0.684, 17.43], [6.956, 0.203, 13.789], [8.077, 3.975, 20.278], [1.058, 6.938, 19.42], [9.474, 10.475, 17.316], [4.104, 3.918, 24.123], [8.105, 0.42, 22.541], [5.384, 1.978, 15.09], [8.062, 2.172, 24.5], [8.107, 7.419, 22.541], [4.956, 4.352, 19.826], [9.314, 8.412, 13.424], [6.693, 2.17, 23.025], [9.572, 2.556, 20.327], [9.001, 5.798, 20.068], [7.024, 3.98, 16.433], [2.855, 0.42, 22.536], [5.577, 0.42, 22.733], [9.358, 0.418, 24.124], [0.327, 0.42, 22.729], [1.44, 5.672, 23.019], [0.627, 8.889, 19.472], [5.252, 2.169, 24.55], [6.693, 9.17, 23.022], [8.799, 0.672, 20.581], [5.579, 7.419, 22.732], [9.355, 3.919, 24.127], [8.061, 9.172, 24.498], [8.085, 7.632, 20.338], [2.853, 3.92, 22.539], [0.002, 5.67, 24.548], [3.81, 5.987, 20.221], [0.417, 8.976, 14.193], [4.454, 8.148, 20.415], [4.728, 3.974, 15.701], [8.104, 9.79, 12.173], [6.44, 2.267, 13.138], [1.97, 9.662, 14.918], [10.171, 1.954, 17.224], [1.51, 6.26, 16.782], [1.029, 7.199, 14.454], [7.806, 0.459, 18.856], [9.02, 3.983, 18.225], [4.226, 4.718, 17.939], [7.998, 1.413, 16.257], [8.73, 1.357, 11.947], [3.049, 9.694, 16.924], [4.382, 2.446, 20.139], [0.656, 9.83, 12.483], [8.404, 6.582, 16.56], [10.147, 5.898, 18.074], [6.558, 3.396, 18.986], [5.351, 5.966, 11.121], [8.625, 3.129, 16.644]]}, "structure_after_r2SCAN": {"cell_angstrom": [10.5, 10.5, 30.0], "elements": "O O O O O O O O O Si O O Si Si O Si Si Si O O O O O O O Si O O O O O Si O O O O O O O O O O Si Si Si O Si O O O Si O O O Si Si O O Si Si Si O Si O Si Si O O Si O Si Si O Hf O O O O O O O Hf Hf O O O Hf Hf O Hf O O O Hf Hf O Hf O O O Hf O O O O O O Hf O O O O Hf O O Hf O Hf Hf O O O O Hf O Hf O O O O O Hf O Hf Hf O Hf Hf O Hf O Hf O O O W Y Y Y Y O O O O O O O O O Y O O O Y O O W", "tags": "10010001001010111010110111011000110111100011001000000010111011111011000022212112122111212112221111111212121121222111112212211211122222122122212211111111111111111111111", "positions_angstrom": [[0.131, 1.975, 10.032], [7.977, 2.748, 7.077], [0.426, 9.484, 7.66], [5.96, 6.37, 15.248], [2.584, 2.646, 5.95], [4.185, 0.449, 6.411], [9.515, 9.741, 5.473], [1.609, 5.48, 10.052], [2.039, 4.202, 7.976], [7.746, 1.691, 8.273], [0.237, 5.788, 12.105], [6.371, 1.012, 7.816], [1.627, 1.406, 9.611], [0.568, 9.525, 6.033], [5.04, 7.567, 13.11], [5.23, 4.828, 9.821], [1.486, 6.418, 11.332], [9.56, 9.828, 8.447], [6.704, 9.533, 10.546], [1.297, 8.131, 5.536], [8.594, 6.049, 10.399], [2.627, 2.282, 10.498], [8.597, 4.931, 5.836], [9.988, 9.713, 15.224], [7.864, 2.312, 9.765], [9.187, 2.285, 10.769], [0.085, 3.268, 6.448], [8.336, 5.69, 13.04], [6.853, 7.202, 18.545], [8.351, 9.051, 7.692], [9.152, 0.88, 8.277], [5.559, 10.349, 7.069], [2.932, 4.736, 14.714], [9.212, 3.74, 11.483], [2.138, 6.81, 7.712], [4.373, 8.339, 10.653], [9.758, 9.496, 10.07], [4.603, 1.928, 12.31], [4.566, 0.547, 10.105], [9.245, 4.48, 8.42], [2.243, 1.184, 8.102], [7.773, 6.522, 7.787], [9.222, 5.335, 11.748], [7.898, 7.546, 17.337], [9.147, 3.828, 6.911], [1.614, 5.299, 5.653], [4.192, 1.98, 10.786], [8.038, 7.598, 5.45], [1.598, 0.23, 5.7], [6.657, 4.666, 9.047], [1.607, 3.85, 6.458], [4.051, 5.562, 8.97], [10.165, 6.702, 6.816], [6.602, 9.758, 5.929], [4.912, 7.486, 14.723], [1.216, 6.734, 6.376], [3.429, 7.187, 15.328], [6.302, 3.995, 13.919], [5.23, 9.562, 9.926], [2.69, 1.112, 6.533], [2.214, 6.098, 15.142], [1.15, 7.881, 10.773], [0.733, 9.401, 10.878], [2.931, 6.535, 12.051], [4.437, 7.083, 11.68], [8.066, 5.465, 8.967], [4.923, 3.287, 10.137], [1.708, 10.367, 10.105], [8.619, 6.443, 6.414], [5.19, 9.317, 8.301], [2.451, 5.576, 8.724], [8.099, 9.102, 6.08], [5.746, 3.551, 22.562], [4.277, 7.051, 23.949], [2.981, 1.804, 24.324], [1.415, 3.972, 18.516], [5.423, 8.801, 24.375], [6.638, 5.01, 20.646], [3.537, 7.659, 18.166], [8.276, 3.552, 22.372], [0.929, 9.064, 17.332], [6.863, 5.301, 22.853], [1.612, 1.804, 22.849], [9.669, 8.725, 20.627], [6.882, 8.562, 20.79], [9.38, 3.796, 15.204], [1.613, 8.803, 22.847], [0.924, 2.072, 18.887], [0.174, 1.801, 24.376], [3.156, 0.395, 20.259], [1.738, 1.765, 20.721], [2.982, 8.806, 24.322], [2.98, 5.307, 24.323], [4.276, 0.051, 23.952], [6.349, -0.006, 15.574], [2.443, 0.709, 18.387], [2.807, 5.722, 18.33], [10.454, 0.025, 19.067], [9.276, 7.773, 18.299], [5.075, 8.94, 15.413], [6.036, 0.912, 19.055], [3.026, 7.053, 22.365], [2.131, 9.08, 20.577], [5.421, 5.3, 24.375], [7.76, 8.964, 16.566], [8.231, 5.304, 24.328], [7.261, 1.621, 20.775], [7.568, 5.232, 14.758], [0.496, 3.554, 22.563], [4.853, 9.909, 19.782], [0.497, 7.053, 22.562], [0.175, 8.803, 24.375], [9.527, 7.052, 23.955], [5.302, 0.397, 17.315], [6.994, -0.098, 13.676], [8.192, 3.609, 20.113], [1.155, 6.578, 19.236], [9.556, 10.191, 17.176], [4.275, 3.55, 23.953], [8.277, 0.053, 22.37], [5.446, 1.676, 14.983], [8.233, 1.805, 24.33], [8.278, 7.052, 22.37], [5.044, 3.953, 19.642], [9.5, 8.217, 13.127], [6.864, 1.803, 22.855], [9.708, 2.2, 20.14], [9.139, 5.427, 19.94], [7.062, 3.64, 16.302], [3.026, 0.053, 22.366], [5.748, 0.053, 22.563], [9.529, 0.051, 23.953], [0.498, 0.053, 22.559], [1.612, 5.304, 22.849], [0.766, 8.538, 19.276], [5.423, 1.802, 24.379], [6.864, 8.802, 22.852], [8.945, 0.31, 20.42], [5.75, 7.052, 22.562], [9.526, 3.552, 23.956], [8.232, 8.805, 24.328], [8.321, 7.281, 20.237], [3.024, 3.553, 22.368], [0.174, 5.303, 24.377], [3.958, 5.637, 19.997], [0.499, 8.812, 14.054], [4.949, 7.692, 19.93], [4.732, 3.68, 15.489], [8.167, 9.611, 12.058], [6.526, 1.993, 13.036], [2.066, 9.494, 14.726], [10.236, 1.657, 17.09], [1.561, 5.922, 16.623], [1.068, 7.019, 14.354], [7.936, 0.113, 18.703], [9.049, 3.678, 18.076], [4.288, 4.314, 17.758], [8.077, 1.102, 16.102], [8.68, 1.259, 11.915], [3.097, 9.401, 16.75], [4.497, 2.043, 19.989], [0.713, 9.868, 12.438], [8.414, 6.264, 16.465], [10.236, 5.542, 17.905], [6.654, 3.017, 18.826], [5.34, 5.835, 11.12], [8.668, 2.824, 16.5]]}, "run_times": ["melt and quench of 2 cells with the learned potential PET-MAD, 64 runs (167 atoms): 2,083 to 6,681 s each on 4 vCPUs (AMD EPYC, Intel Xeon).", "r²SCAN relaxation, 128 runs (167 atoms): 107 to 625 s each on 16 vCPUs (AMD EPYC, Intel Xeon).", "HSE06 single point, 4 runs (167 atoms): 434 to 575 s each on 16 vCPUs (AMD EPYC)."]}